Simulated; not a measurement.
{"formula": "C22H26CdCl2N6O12", "space_group": "P-1", "property": "electric field gradients and quadrupole couplings", "method": {"name": "r²SCAN+rVV10", "program": "dft", "known_error": "In our tests on 74 crystals, 83 quadrupole couplings of various elements lay typically 10% from the measured ones, and within 25% four times in five, though small ones can be far off."}, "notes": ["The gradients are for atoms at rest. Vzz is the tensor's principal value of largest size. A coupling is the size of eQVzz/h, for the isotope's tabulated quadrupole moment Q (Stone, IAEA, INDC(NDS)-0833, 2021). A site's number counts its element's sites in the structure's order.", "Our tests had no ²H, and no ¹⁴N in a molecule. Where water or a CH₃, NH₃ or NH₄ group turns, a measured coupling is an average, and can be far smaller.", "The remaining notes are on the crystal's structure and ground state.", "In a crystal of molecules, the gap in r²SCAN+rVV10 was typically 35 to 45% narrower than by G₀W₀ in our tests."], "caution": "Some of these results are doubtful; see the notes after them.", "values": {"sites": {"N1": {"Vzz_1e21_V_per_m2": -7.07, "asymmetry": 0.22, "isotope": "14N", "quadrupole_coupling_size_MHz": 3.5, "highest_NQR_line_MHz": 2.81}, "N2": {"Vzz_1e21_V_per_m2": -8.12, "asymmetry": 0.21, "isotope": "14N", "quadrupole_coupling_size_MHz": 4.01, "highest_NQR_line_MHz": 3.22}, "N3": {"Vzz_1e21_V_per_m2": -8.43, "asymmetry": 0.21, "isotope": "14N", "quadrupole_coupling_size_MHz": 4.17, "highest_NQR_line_MHz": 3.34}, "H1": {"Vzz_1e21_V_per_m2": 3.96, "asymmetry": 0.11, "isotope": "2H", "quadrupole_coupling_size_MHz": 0.274, "highest_NQR_line_MHz": 0.213}, "H2": {"Vzz_1e21_V_per_m2": 2.85, "asymmetry": 0.05, "isotope": "2H", "quadrupole_coupling_size_MHz": 0.197, "highest_NQR_line_MHz": 0.15}, "H3": {"Vzz_1e21_V_per_m2": 2.71, "asymmetry": 0.08, "isotope": "2H", "quadrupole_coupling_size_MHz": 0.187, "highest_NQR_line_MHz": 0.144}, "H4": {"Vzz_1e21_V_per_m2": 2.87, "asymmetry": 0.15, "isotope": "2H", "quadrupole_coupling_size_MHz": 0.199, "highest_NQR_line_MHz": 0.156}, "H5": {"Vzz_1e21_V_per_m2": 2.75, "asymmetry": 0.06, "isotope": "2H", "quadrupole_coupling_size_MHz": 0.19, "highest_NQR_line_MHz": 0.145}, "H6": {"Vzz_1e21_V_per_m2": 2.71, "asymmetry": 0.06, "isotope": "2H", "quadrupole_coupling_size_MHz": 0.188, "highest_NQR_line_MHz": 0.143}, "H7": {"Vzz_1e21_V_per_m2": 2.74, "asymmetry": 0.1, "isotope": "2H", "quadrupole_coupling_size_MHz": 0.189, "highest_NQR_line_MHz": 0.147}, "H8": {"Vzz_1e21_V_per_m2": 2.75, "asymmetry": 0.07, "isotope": "2H", "quadrupole_coupling_size_MHz": 0.19, "highest_NQR_line_MHz": 0.146}, "H9": {"Vzz_1e21_V_per_m2": 3.31, "asymmetry": 0.15, "isotope": "2H", "quadrupole_coupling_size_MHz": 0.229, "highest_NQR_line_MHz": 0.18}, "H10": {"Vzz_1e21_V_per_m2": 2.82, "asymmetry": 0.07, "isotope": "2H", "quadrupole_coupling_size_MHz": 0.195, "highest_NQR_line_MHz": 0.15}, "H11": {"Vzz_1e21_V_per_m2": 3.92, "asymmetry": 0.13, "isotope": "2H", "quadrupole_coupling_size_MHz": 0.271, "highest_NQR_line_MHz": 0.212}, "H12": {"Vzz_1e21_V_per_m2": 2.73, "asymmetry": 0.07, "isotope": "2H", "quadrupole_coupling_size_MHz": 0.188, "highest_NQR_line_MHz": 0.145}, "H13": {"Vzz_1e21_V_per_m2": 2.74, "asymmetry": 0.08, "isotope": "2H", "quadrupole_coupling_size_MHz": 0.189, "highest_NQR_line_MHz": 0.146}, "Cd": {"Vzz_1e21_V_per_m2": -9.13, "asymmetry": 0.67}, "C1": {"Vzz_1e21_V_per_m2": 3.09, "asymmetry": 0.05}, "C2": {"Vzz_1e21_V_per_m2": 3.44, "asymmetry": 0.82}, "C3": {"Vzz_1e21_V_per_m2": 3.99, "asymmetry": 0.13}, "C4": {"Vzz_1e21_V_per_m2": 3.16, "asymmetry": 0.68}, "C5": {"Vzz_1e21_V_per_m2": 2.71, "asymmetry": 0.27}, "C6": {"Vzz_1e21_V_per_m2": 3.63, "asymmetry": 0.54}, "C7": {"Vzz_1e21_V_per_m2": 3.29, "asymmetry": 0.41}, "C8": {"Vzz_1e21_V_per_m2": 2.83, "asymmetry": 0.53}, "C9": {"Vzz_1e21_V_per_m2": 2.69, "asymmetry": 0.1}, "C10": {"Vzz_1e21_V_per_m2": 3.42, "asymmetry": 0.74}, "C11": {"Vzz_1e21_V_per_m2": 3.5, "asymmetry": 0.51}, "O1": {"Vzz_1e21_V_per_m2": -13.9, "asymmetry": 0.7, "isotope": "17O", "quadrupole_coupling_size_MHz": 8.63, "highest_NQR_line_MHz": 2.4}, "O2": {"Vzz_1e21_V_per_m2": 19.5, "asymmetry": 0.01, "isotope": "17O", "quadrupole_coupling_size_MHz": 12.1, "highest_NQR_line_MHz": 3.63}, "O3": {"Vzz_1e21_V_per_m2": 19.5, "asymmetry": 0.04, "isotope": "17O", "quadrupole_coupling_size_MHz": 12.1, "highest_NQR_line_MHz": 3.62}, "O4": {"Vzz_1e21_V_per_m2": -14.6, "asymmetry": 0.7, "isotope": "17O", "quadrupole_coupling_size_MHz": 9.02, "highest_NQR_line_MHz": 2.51}, "O5": {"Vzz_1e21_V_per_m2": 19.6, "asymmetry": 0.02, "isotope": "17O", "quadrupole_coupling_size_MHz": 12.1, "highest_NQR_line_MHz": 3.63}, "O6": {"Vzz_1e21_V_per_m2": 19.7, "asymmetry": 0.04, "isotope": "17O", "quadrupole_coupling_size_MHz": 12.2, "highest_NQR_line_MHz": 3.66}, "Cl": {"Vzz_1e21_V_per_m2": 0.47, "asymmetry": 0.2, "Vzz_axis": "at 20° to its shortest bond (to O)", "isotope": "35Cl", "quadrupole_coupling_size_MHz": 0.938, "highest_NQR_line_MHz": 0.472}}}, "structure": {"cell": {"a": 7.747, "b": 7.715, "c": 11.323, "alpha": 84.46, "beta": 78.94, "gamma": 79.59}, "sites": [["N", "2i", 0.0794, 0.0744, 0.7979], ["N", "2i", 0.2955, 0.4936, 0.8273], ["N", "2i", 0.4667, 0.7466, 0.2125], ["H", "2i", 0.0731, 0.333, 0.051], ["H", "2i", 0.0895, 0.6332, 0.4058], ["H", "2i", 0.1065, 0.6969, 0.1853], ["H", "2i", 0.1337, 0.6298, 0.926], ["H", "2i", 0.1207, 0.1639, 0.4536], ["H", "2i", 0.1617, 0.5957, 0.6882], ["H", "2i", 0.2719, 0.8539, 0.7651], ["H", "2i", 0.2758, 0.9573, 0.3556], ["H", "2i", 0.3393, 0.9021, 0.1011], ["H", "2i", 0.3571, 0.3949, 0.5382], ["H", "2i", 0.3946, 0.9101, 0.9611], ["H", "2i", 0.4357, 0.7737, 0.5735], ["H", "2i", 0.4461, 0.3659, 0.9508], ["Cd", "1a", 0, 0, 0], ["C", "2i", 0.0067, 0.749, 0.3725], ["C", "2i", 0.0183, 0.7837, 0.2488], ["C", "2i", 0.1103, 0.1378, 0.5501], ["C", "2i", 0.1946, 0.9664, 0.7234], ["C", "2i", 0.2178, 0.9921, 0.5978], ["C", "2i", 0.2715, 0.4986, 0.7128], ["C", "2i", 0.3485, 0.8682, 0.5245], ["C", "2i", 0.3637, 0.8642, 0.4042], ["C", "2i", 0.3788, 0.3871, 0.6304], ["C", "2i", 0.4265, 0.3707, 0.8582], ["C", "2i", 0.4873, 0.7386, 0.3289], ["O", "2i", 0.0284, 0.7019, 0.9735], ["O", "2i", 0.1446, 0.1975, 0.2572], ["O", "2i", 0.2496, 0.4251, 0.1238], ["O", "2i", 0.3002, 0.9543, 0.0259], ["O", "2i", 0.3097, 0.3884, 0.3233], ["O", "2i", 0.4546, 0.1792, 0.1824], ["Cl", "2i", 0.2897, 0.2975, 0.222]], "relaxed_in": "r²SCAN+rVV10", "starting_structure": "a measured one from the Crystallography Open Database"}, "ground_state": {"method": "r²SCAN+rVV10", "program": "dft", "energy_above_hull_meV_per_atom": 456, "magnetic_order": "none"}, "notes_on_the_results": {"notes": ["By Löwdin's projections, Cl's p orbital along the axis of Vzz holds 1.01 electrons, and the two across it 1.01 each on average. These counts move charge from anions to cations, so they compare only between sites with like neighbours, and to about 0.03 electron. In our tests an imbalance of under 0.2 electron followed the gradient poorly.", "Where the asymmetry is near 1, Vzz's sign and axis say little.", "The remaining notes are on the crystal's structure and ground state.", "Its volume ends 9% smaller and its cell's b ends 7% shorter than in the measured structure from which it began. The calculation leaves out thermal and zero-point expansion."]}, "run_times": {"this_property": ["r²SCAN+rVV10 single point with electric field gradients (69 atoms, 75 k-points): 27 s on 16 vCPUs (AMD EPYC).", "r²SCAN+rVV10 single point (69 atoms, 75 k-points): 82 s on 16 vCPUs (Intel Xeon).", "Together these used 29 vCPU-minutes."]}}